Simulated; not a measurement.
{"formula": "CsRbTlCl3", "space_group": "P2_1/m", "property": "relaxed structure and formation energy", "method": {"name": "r²SCAN+rVV10", "program": "our DFT code"}, "notes": ["A learned potential took the relaxation's first steps, and DFT finished it. No distortion of lower symmetry was looked for, except any that an order of spins or orbitals brings, so the crystal may be unstable against one.", "The values with spin–orbit coupling rest on a further run, with no atom moved. All the others leave it out. In our tests on six compounds, our DFT code and VASP differed by 0.01 eV per atom on average in the coupling's effect on the formation energy.", "The hull is built from a list of measured and predicted phases of these elements, in the same method. Most of those were relaxed by a learned potential and then loosely by DFT, which in a few left the potential's cell as it was.", "Without spin–orbit coupling, which lowers free atoms of Tl, Pb, Bi and Po, the cohesive energy is too high.", "A label such as Cl1 counts that element's sites, in the structure's order.", "The formation energy is relative to bcc Cs, bcc Rb, hcp Tl and Cl₂ molecules.", "Our list of phases has no other structure of this formula, so none was compared.", "Without spin–orbit coupling, the gap in r²SCAN+rVV10 of a halide of Tl or Pb is typically about 10% too narrow.", "With spin–orbit coupling a gap in r²SCAN+rVV10 is usually too narrow, so it needn't be nearer the real one than the gap without."], "structure": {"cell": {"a": 8.143, "b": 4.492, "c": 12.113, "beta": 103.03}, "sites": [["Cs", "2e", 0.1572, 0.25, 0.1948], ["Rb", "2e", 0.7353, 0.25, 0.4488], ["Tl", "2e", 0.3675, 0.25, 0.862], ["Cl", "2e", 0.0585, 0.25, 0.667], ["Cl", "2e", 0.5468, 0.25, 0.6575], ["Cl", "2e", 0.7658, 0.25, 0.0106]], "relaxed_in": "r²SCAN+rVV10", "before_relaxation": {"source": "a calculated one from the Alexandria database", "space_group": "P2_1/m", "cell": {"a": 8.259, "b": 4.689, "c": 12.366, "beta": 102.38}, "sites": [["Cs", "2e", 0.1537, 0.25, 0.1943], ["Rb", "2e", 0.7332, 0.25, 0.4485], ["Tl", "2e", 0.3626, 0.25, 0.8609], ["Cl", "2e", 0.0571, 0.25, 0.6651], ["Cl", "2e", 0.5469, 0.25, 0.6601], ["Cl", "2e", 0.7572, 0.25, 0.0095]]}}, "values": {"formation_energy_eV_per_atom": -1.904, "energy_above_hull_meV_per_atom": 42, "cohesive_energy_eV_per_atom": 3.22, "band_gap_eV": 3.69, "gap_is_direct": false, "least_direct_gap_eV": 3.72, "density_g_per_cm3": 4.07, "volume_Å3_per_atom": 35.97, "magnetic_order": "none", "formation_energy_with_spin_orbit_eV_per_atom": -1.876, "band_gap_with_spin_orbit_eV": 3.53, "least_direct_gap_with_spin_orbit_eV": 3.56, "dimensions_of_bonding": 3, "is_polar": false, "nearest_neighbours_Å": {"Tl–Cl": 3.04, "Rb–Cl": 3.24, "Cs–Cl": 3.45}, "neighbours": {"Cs": "7 Cl at 3.45 to 3.51 Å", "Rb": "6 Cl at 3.24 to 3.30 Å [RbCl₆ trigonal prism]", "Tl": "5 Cl at 3.04 to 3.34 Å", "Cl1": "1 Tl at 3.04 Å, 3 Rb (1 at 3.28 and 2 at 3.30 Å) and 2 Cs at 3.50 Å", "Cl2": "1 Tl at 3.15 Å, 3 Rb (1 at 3.24 and 2 at 3.26 Å) and 2 Cs at 3.48 Å", "Cl3": "3 Tl (2 at 3.06 and 1 at 3.34 Å) and 3 Cs (1 at 3.45 and 2 at 3.51 Å)"}, "lowest_mixture_of_other_formulas": [{"formula": "CsCl", "space_group": "Pm-3m", "share_of_atoms": 0.333, "formation_energy_eV_per_atom": -2.341, "structure_is_from": "the Materials Project"}, {"formula": "RbCl", "space_group": "Pm-3m", "share_of_atoms": 0.333, "formation_energy_eV_per_atom": -2.282, "structure_is_from": "the Materials Project"}, {"formula": "TlCl", "space_group": "Pm-3m", "share_of_atoms": 0.333, "formation_energy_eV_per_atom": -1.214, "structure_is_from": "the Materials Project"}], "energy_above_that_mixture_meV_per_atom": 42}, "notes_on_the_results": {"notes": ["Through its 5 Cl, Tl shares edges with 2 Tl, and corners with 2 Tl (Tl–Cl–Tl 94°). That count leaves out Cs and Rb.", "The RbCl in the mixture lies 5 meV per atom below its usual form, which is in space group Fm-3m (COD 9009736).", "No moments survive from a start with parallel spins.", "The band gap is indirect, from a point near k = (0.17, 0.36, −0.4) to a point near k = (0.45, 0.47, 0.07). The least direct gap lies at a point near k = (0.18, 0.46, −0.45). Here k is in the reciprocal axes of the conventional cell."], "on_the_method": {"known_error": "On compounds with a large volume per atom in our tests, it missed measured formation enthalpies by 0.06 eV per atom and volumes by 1.7% on average. Its competing phases and elements may have used any of our builds. Put on one zero, their energies agreed within 0.13 meV per atom in nine of ten, but about one magnetic run in fifty ended in another state."}}, "run_times": {"relaxation_and_ground_state": ["The learned potential PET-MAD, first guess at the structure, which DFT may not use (12 atoms): 13 s on 4 vCPUs (AMD EPYC).", "Our DFT code, r²SCAN+rVV10 single point, 2 runs (12 atoms): 19 s (24 k-points, spin-polarised) and 20 s (18 k-points) on 4 vCPUs (Intel Xeon).", "Our DFT code, r²SCAN+rVV10 relaxation, 2 runs (12 atoms): 11 s (100 k-points, 2 steps) and 14 s (24 k-points, 7 steps) on 16 vCPUs (Intel Xeon).", "Our DFT code, r²SCAN+rVV10 single point with band energies, 5 runs (12 atoms, 24 k-points): from 8 s (bands at 33 k-points) to 13 s (bands at 25 k-points) on 16 vCPUs (Intel Xeon), summing to 57 s.", "Our DFT code, r²SCAN+rVV10 single point with band energies (12 atoms, 24 k-points, bands at 8 k-points): 15 s on 4 vCPUs (Intel Xeon).", "Our DFT code, r²SCAN+rVV10+SOC single point with band energies, 2 runs (12 atoms, 18 k-points): 14 s (bands at 17 k-points) and 65 s (with a search for the band edges over many further k-points) on 16 vCPUs (Intel Xeon).", "Together these used 47 vCPU-minutes."]}}